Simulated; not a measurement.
{"formula": "Cu2Sb", "space_group": "P4/nmm", "property": "relaxed structure and ground state", "method": {"name": "r²SCAN-L", "program": "VASP 6.6.1", "in_general": "The crystal is relaxed with density functional theory in VASP, a plane-wave PAW code, using r²SCAN-L, a meta-GGA functional that takes the density's Laplacian in place of the orbitals' kinetic energy, with spin. DFT starts from a learned potential's guess (PET-MAD or PET-OMat) where that lies near the starting structure, and from the starting structure too where the guess goes far. A few collinear magnetic orders are tried wherever a moment survives, and the relaxation keeps the starting symmetry unless such an order lowers it. All this is at 0 K, for perfectly ordered crystals, without zero-point energy, spin–orbit coupling, a Hubbard U or long-range dispersion forces. VASP gives the energies, forces and stresses, and our own optimiser moves the atoms and the cell, with the stress corrected for the finite cutoff. With moments it converges badly in VASP at these settings. In our tests on 16 small magnets a tenth of its runs failed, and only four crystals had a result after four or more hours on 16 CPUs. Four elements that it doesn't take here converged in it to energies that seem too low by over 0.1 eV per atom, and a compound could do the same.", "caveats": ["In our tests this functional took one or more elements, which it isn't run on, to energies that seem too low by over 0.1 eV per atom. A compound could do the same."]}, "values": {"volume_Å3_per_atom": 16.47, "density_g_per_cm3": 8.36, "formation_energy_eV_per_atom": 0.055, "band_gap_eV": 0.0, "magnetic_order": "none"}, "structure": {"origin_choice": 2, "cell": {"a": 4.02, "c": 6.116}, "sites": [["Cu", "2a", 0.75, 0.25, 0], ["Cu", "2c", 0.25, 0.25, 0.2651], ["Sb", "2c", 0.25, 0.25, 0.7016]], "relaxed_in": "r²SCAN-L", "starting_structure": "a measured one from the Crystallography Open Database", "before_relaxation": {"space_group": "P4/nmm", "origin_choice": 2, "cell": {"a": 4.001, "c": 6.104}, "sites": [["Cu", "2a", 0.75, 0.25, 0], ["Cu", "2c", 0.25, 0.25, 0.27], ["Sb", "2c", 0.25, 0.25, 0.7]]}}, "measured": ["Measured at an unlisted temperature: a = 4.001 Å and c = 6.104 Å (Zeitschrift für Kristallographie 171, 23, 1985; COD 9008317). The relaxed volume is 1.1% larger. In the measured cell, the relaxed fractional coordinates put every atom within 0.03 Å of its measured place."], "notes_on_the_results": {"notes": ["Relaxed Cu₂Sb: space group P4/nmm, 6 atoms in the primitive cell, 16.47 Å³ per atom, 8.36 g/cm³", "Neighbours: Cu1 has 8 Cu (4 at 2.58 and 4 at 2.84 Å) and 4 Sb at 2.71 Å [cuboctahedron]. Cu2 has 4 Cu at 2.58 Å and 5 Sb (1 at 2.67 and 4 at 2.85 Å). Sb has 9 Cu (1 at 2.67, 4 at 2.71 and 4 at 2.85 Å). The shortest Sb–Sb distance is 3.76 Å.", "Formation energy: 0.055 eV per atom, from fcc Cu (space group Fm-3m) and rhombohedral Sb (space group R-3m).", "Magnetism: no moments. No lower state came from starting with parallel spins.", "Band gap (r²SCAN-L): none, so it is a metal. The density of states at the Fermi level, averaged over about 0.1 eV, is 0.30 per eV per atom."]}, "run_times": {"this_calculation": ["VASP, r²SCAN-L single point, 4 runs (6 atoms): from 99 s (75 k-points, spin-polarised, light settings) to 5.7 min (490 k-points) on 4 vCPUs, summing to 13 min.", "The learned potential PET-OMat, finite-difference Hessian to precondition DFT's relaxation, 2 runs (6 atoms): 12 to 13 s each on 4 vCPUs (AMD EPYC).", "VASP, r²SCAN-L relaxation, 2 runs (6 atoms): 5.1 min (490 k-points, 3 steps) and 8.4 min (192 k-points, 4 steps) on 16 vCPUs (AMD EPYC).", "VASP, r²SCAN-L single point with band energies (6 atoms, 490 k-points, bands at 144 k-points): 3.5 min on 16 vCPUs (AMD EPYC).", "Together these used 5.4 vCPU-hours."]}}